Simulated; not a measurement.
{"material": "amorphous SiO₂/largely crystalline HfO₂ with an oxide layer of 50% Ca and 50% Pb", "family": "dipole layers between amorphous silica and largely crystalline hafnia", "design": {"dopant": "Ca", "codopant": "Pb", "share": 50}, "added_cations_1e14_per_cm2": {"Ca": 3.63, "Pb": 3.63}, "method": "Learned potentials made this structure. NEP89 quenched the two films, and PET-MAD relaxed them, and then, with every mass set to 25 u, melted the middle of the stack at 5000 K, held it at 3200 K for 4.5 ps, cooled it to 1400 K in 9 ps and then to 100 K, and relaxed it. r²SCAN at 500 eV (PAW, Γ point, dipole correction) then relaxed it for up to 12 steps, towards 0.12 eV/Å. Atoms tagged 0 stayed where the potentials put them, and those tagged 2 moved as one body. The undoped stacks' and crystalline oxides' values were calculated beforehand in the DFT code, with the same PAW files. A threshold shift is the vacuum step of a blank, which is the same stack with a layer of HfO₂, less this stack's.", "check_against_measurements": "This method missed its check: for six elements, differences between mean shifts were 0.32 V off, where 0.25 was allowed and predicting no change gives 0.44. That supports a large change's direction, and not its size. The other quantities are unchecked. No measured shift was compared for Ca. No measured shift was compared for Pb.", "limits": "There is no silicon channel, gate metal or fixed charge, and the layer was put at the interface by hand. The potentials have no explicit long-range electrostatics. PET-MAD's energies favour large dipoles more than r²SCAN's do, so it probably exaggerates differences between layers. The slab's free faces can set its gap. The melt's height is fixed by an assumed volume for each oxide, which the added thickness mostly repeats.", "note": "This is one small glass. Its step scatters from glass to glass by 0.6 to 1.2 V, depending on the layer, so only the mean of many is a prediction. A state's shares are as the DFT code divides it among the atoms, and another division would give other shares.", "zero_of_the_shifts": "The blank only adds HfO₂ to HfO₂, which should shift nothing, yet its vacuum step lies 0.26 ± 0.05 V from that of the stack with no layer, for an unknown cause. So the zero of these shifts is unsure by about that much, and those from the blank were mostly more negative than the measured ones.", "threshold_shift_of_all_cells_V": {"mean": -0.841, "standard_error": 0.073, "cells": 128, "mean_from_the_stack_with_no_layer": -0.576}, "r2SCAN": {"vacuum_step_hafnia_less_silica_eV": -0.524, "slab_gap_eV": 3.713, "highest_filled_state_shares": {"O": 0.96, "Si": 0.0, "Hf": 0.04, "Ca": 0.0, "Pb": 0.0}, "lowest_empty_state_shares": {"O": 0.38, "Si": 0.01, "Hf": 0.06, "Ca": 0.01, "Pb": 0.55}, "threshold_shift_V": -0.996, "largest_force_left_eV_per_angstrom": 0.153, "dopants": {"Ca": {"effective_coordination_number": 5.21, "oxygen_bond_angstrom": 2.342, "share_of_its_oxygens_on_Si": 0.22, "share_of_its_oxygens_on_Hf": 0.78}, "Pb": {"effective_coordination_number": 3.18, "oxygen_bond_angstrom": 2.34, "share_of_its_oxygens_on_Si": 0.62, "share_of_its_oxygens_on_Hf": 0.46}}, "Si_O_Si_bridges": 44, "oxygens_on_one_Si": 8, "O_O_bonds": 0}, "structure_from_the_learned_potentials": {"cell_angstrom": [10.5, 10.5, 29.0], "elements": "O Si O Si O O O Si O O Si Si O O Si Si O Si O Si O O O O O O Si O O Si Si O Si O O O O O O O O O Si O Si Si Si Si O O O O O O O O Si Si O O O O Si Si O O Si O O O O Si O O Hf O Hf O O O O O O O Hf Hf O Hf O O O O O O O O O O O Hf O Hf O O O Hf Hf O Hf O Hf O O O O Hf O O O O O Hf Hf Hf O Hf O Hf O O O O O Hf Hf O Hf Hf Hf O Hf O Hf O O O Ca Ca O O O Pb Pb Pb O Ca O Ca O Pb", "tags": "1001101011100111000101100011100111001000000110010111100010001011001111101211211111111112221221112222222121112221222121212221111122212112222111221111111111111111", "positions_angstrom": [[5.511, 8.667, 13.316], [8.084, 5.656, 6.518], [2.458, 1.23, 7.715], [0.959, 1.343, 12.028], [4.072, 6.044, 9.819], [4.621, 7.228, 5.423], [2.426, 2.994, 9.787], [8.967, 0.831, 7.103], [4.037, 6.962, 12.189], [5.902, 8.134, 10.556], [2.927, 3.308, 11.265], [7.81, 8.662, 6.72], [7.625, 8.585, 8.353], [8.37, 6.378, 10.6], [3.096, 6.272, 11.082], [6.624, 9.228, 9.544], [8.011, 5.58, 8.147], [2.859, 3.557, 5.685], [8.404, 7.239, 6.191], [7.529, 5.419, 11.608], [5.014, 1.647, 7.161], [6.616, 6.402, 12.488], [0.111, 2.765, 12.003], [6.356, 9.006, 6.088], [0.539, 3.223, 7.883], [4.599, 8.04, 7.887], [5.917, 2.905, 10.981], [8.503, 1.993, 10.887], [1.546, 4.575, 17.529], [5.016, 5.669, 5.837], [3.93, 6.607, 8.313], [7.226, 10.274, 10.625], [1.227, 7.409, 9.121], [2.469, 4.847, 11.621], [9.648, 1.973, 6.154], [4.716, 5.544, 7.415], [0.96, 0.7, 10.536], [10.43, 6.488, 8.871], [6.643, 5.344, 5.753], [5.637, 10.237, 8.676], [2.336, 6.854, 8.071], [2.965, 3.714, 7.297], [6.07, 1.26, 8.308], [6.68, 4.32, 10.789], [5.575, 7.652, 12.11], [10.417, 3.417, 6.364], [4.815, 8.59, 6.357], [7.661, 0.848, 11.751], [9.85, 0.458, 8.397], [9.618, 9.381, 10.641], [6.369, 1.82, 12.103], [2.426, 2.138, 12.301], [1.81, 7.147, 10.645], [3.967, 4.629, 5.09], [7.546, 1.38, 7.661], [0.984, 8.976, 8.962], [0.548, 7.306, 15.48], [3.644, 0.997, 6.572], [3.87, 9.921, 6.142], [9.304, 4.615, 6.133], [4.482, 3.372, 11.503], [1.226, 3.705, 5.382], [9.117, 5.676, 9.331], [9.298, 3.336, 11.264], [8.76, 9.914, 6.315], [3.258, 1.998, 5.326], [0.052, 10.147, 9.626], [1.407, 7.183, 14.055], [5.837, 2.268, 9.522], [2.696, 4.446, 14.909], [0.71, 0.372, 13.268], [2.073, 2.758, 8.249], [10.208, 2.847, 18.436], [3.176, 9.126, 22.088], [8.384, 1.828, 18.316], [8.321, 8.523, 20.133], [1.424, 8.011, 22.373], [10.183, 5.836, 15.588], [4.6, 6.538, 16.413], [3.207, 8.535, 18.351], [8.399, 3.375, 20.265], [8.364, 0.505, 19.881], [4.906, 3.713, 20.406], [8.61, 4.409, 12.351], [3.142, 9.751, 19.977], [2.996, 4.33, 19.911], [4.674, 0.486, 19.41], [10.175, 0.098, 23.476], [8.423, 4.196, 23.902], [4.922, 4.195, 23.91], [1.3, 5.608, 19.978], [8.426, 1.39, 23.851], [1.426, 9.45, 23.9], [6.499, 8.622, 18.024], [0.764, 2.434, 15.812], [3.539, 5.891, 18.711], [10.174, 9.126, 22.087], [8.423, 9.448, 23.902], [4.924, 6.638, 23.852], [3.176, 5.346, 23.478], [10.171, 1.348, 21.891], [3.176, 0.095, 23.479], [1.421, 6.64, 23.845], [9.389, 5.244, 18.329], [1.42, 1.391, 23.849], [10.086, 9.794, 19.537], [10.28, 4.27, 19.849], [10.394, 8.176, 18.402], [6.674, 0.096, 23.478], [3.177, 3.876, 22.087], [8.422, 2.76, 22.376], [8.552, 2.832, 16.394], [6.67, 3.877, 22.089], [3.176, 1.349, 21.896], [4.925, 9.447, 23.905], [3.407, 4.818, 16.701], [6.669, 6.6, 21.896], [1.456, 0.215, 19.55], [6.672, 9.127, 22.086], [1.566, 8.319, 20.337], [10.174, 6.598, 21.892], [8.423, 8.011, 22.376], [6.673, 5.345, 23.48], [1.602, 7.149, 18.646], [4.995, 8.433, 20.238], [4.963, 7.382, 18.308], [9.752, 0.351, 17.763], [4.923, 1.77, 17.728], [1.427, 4.198, 23.902], [3.175, 6.599, 21.895], [4.928, 1.39, 23.854], [6.634, 3.25, 18.308], [8.426, 6.637, 23.846], [10.304, 4.032, 16.681], [6.658, 4.421, 19.913], [10.175, 3.874, 22.087], [4.924, 8.009, 22.377], [1.426, 2.76, 22.375], [10.175, 5.346, 23.475], [6.433, 6.024, 18.813], [6.652, 9.844, 19.6], [1.731, 7.131, 16.602], [4.923, 2.759, 22.379], [6.673, 1.351, 21.894], [9.572, 4.219, 9.933], [3.491, 3.165, 18.331], [8.384, 7.267, 18.19], [1.61, 1.735, 17.947], [4.896, 3.387, 16.203], [6.712, 0.716, 17.873], [1.461, 3.063, 20.283], [3.723, 8.114, 14.779], [6.87, 4.408, 16.269], [9.643, 8.854, 12.742], [3.545, 0.979, 16.615], [2.852, 2.15, 14.798], [10.162, 8.64, 15.481], [9.876, 0.503, 15.341], [8.388, 0.268, 13.05], [0.923, 5.011, 13.632]]}, "structure_after_r2SCAN": {"cell_angstrom": [10.5, 10.5, 29.0], "elements": "O Si O Si O O O Si O O Si Si O O Si Si O Si O Si O O O O O O Si O O Si Si O Si O O O O O O O O O Si O Si Si Si Si O O O O O O O O Si Si O O O O Si Si O O Si O O O O Si O O Hf O Hf O O O O O O O Hf Hf O Hf O O O O O O O O O O O Hf O Hf O O O Hf Hf O Hf O Hf O O O O Hf O O O O O Hf Hf Hf O Hf O Hf O O O O O Hf Hf O Hf Hf Hf O Hf O Hf O O O Ca Ca O O O Pb Pb Pb O Ca O Ca O Pb", "tags": "1001101011100111000101100011100111001000000110010111100010001011001111101211211111111112221221112222222121112221222121212221111122212112222111221111111111111111", "positions_angstrom": [[5.589, 8.749, 13.237], [8.084, 5.656, 6.518], [2.458, 1.23, 7.715], [0.987, 1.459, 12.022], [4.102, 6.079, 9.823], [4.621, 7.228, 5.423], [2.438, 3.06, 9.759], [8.967, 0.831, 7.103], [3.998, 7.098, 12.164], [5.936, 8.141, 10.53], [2.96, 3.406, 11.218], [7.81, 8.662, 6.72], [7.625, 8.585, 8.353], [8.373, 6.414, 10.601], [3.112, 6.325, 11.066], [6.636, 9.245, 9.533], [8.011, 5.58, 8.147], [2.859, 3.557, 5.685], [8.404, 7.239, 6.191], [7.48, 5.43, 11.538], [5.014, 1.647, 7.161], [6.527, 6.367, 12.428], [0.147, 2.895, 11.94], [6.356, 9.006, 6.088], [0.539, 3.223, 7.883], [4.599, 8.04, 7.887], [5.905, 3.007, 10.893], [8.554, 2.02, 10.788], [0.934, 5.174, 17.196], [5.016, 5.669, 5.837], [3.93, 6.607, 8.313], [7.221, 10.311, 10.618], [1.223, 7.414, 9.115], [2.488, 4.918, 11.608], [9.648, 1.973, 6.154], [4.716, 5.544, 7.415], [0.936, 0.711, 10.577], [10.43, 6.488, 8.871], [6.643, 5.344, 5.753], [5.637, 10.237, 8.676], [2.336, 6.854, 8.071], [2.965, 3.714, 7.297], [6.07, 1.26, 8.308], [6.689, 4.389, 10.603], [5.565, 7.686, 12.08], [10.417, 3.417, 6.364], [4.815, 8.59, 6.357], [7.65, 0.966, 11.667], [9.85, 0.458, 8.397], [9.628, 9.37, 10.692], [6.395, 1.957, 12.021], [2.482, 2.217, 12.194], [1.813, 7.168, 10.628], [3.967, 4.629, 5.09], [7.546, 1.38, 7.661], [0.984, 8.976, 8.962], [0.136, 7.822, 15.062], [3.644, 0.997, 6.572], [3.87, 9.921, 6.142], [9.304, 4.615, 6.133], [4.512, 3.532, 11.439], [1.226, 3.705, 5.382], [9.109, 5.706, 9.325], [9.3, 3.375, 11.216], [8.76, 9.914, 6.315], [3.258, 1.998, 5.326], [0.039, 10.14, 9.659], [0.984, 7.792, 13.644], [5.796, 2.281, 9.488], [2.059, 5.063, 14.583], [0.789, 0.8, 13.44], [2.073, 2.758, 8.249], [9.559, 3.579, 18.056], [2.584, 9.963, 21.698], [7.763, 2.576, 17.866], [7.738, 9.325, 19.72], [0.832, 8.848, 21.983], [9.754, 6.378, 15.04], [4.034, 7.283, 16.012], [2.608, 9.336, 17.946], [7.826, 4.251, 19.908], [7.755, 1.324, 19.489], [4.319, 4.556, 20.031], [8.502, 4.375, 12.293], [2.549, 10.551, 19.578], [2.403, 5.163, 19.554], [4.116, 1.287, 19.095], [9.583, 0.936, 23.086], [7.831, 5.033, 23.512], [4.33, 5.032, 23.519], [0.697, 6.427, 19.587], [7.834, 2.227, 23.461], [0.835, 10.287, 23.51], [5.896, 9.405, 17.621], [0.127, 3.041, 15.487], [2.928, 6.694, 18.31], [9.582, 9.963, 21.696], [7.831, 10.285, 23.512], [4.332, 7.476, 23.462], [2.584, 6.183, 23.088], [9.579, 2.186, 21.501], [2.584, 0.932, 23.088], [0.829, 7.477, 23.455], [8.827, 6.05, 17.885], [0.828, 2.228, 23.458], [9.471, 10.585, 19.134], [9.682, 5.066, 19.404], [9.828, 8.976, 17.979], [6.083, 0.934, 23.088], [2.585, 4.713, 21.697], [7.831, 3.597, 21.986], [7.903, 3.649, 16.012], [6.078, 4.714, 21.698], [2.584, 2.186, 21.506], [4.333, 10.284, 23.515], [2.77, 5.553, 16.349], [6.077, 7.437, 21.506], [0.849, 0.998, 19.165], [6.08, 9.965, 21.696], [0.987, 9.125, 19.952], [9.582, 7.435, 21.502], [7.831, 8.848, 21.986], [6.081, 6.182, 23.09], [1.015, 7.956, 18.288], [4.397, 9.217, 19.835], [4.369, 8.176, 17.939], [9.095, 1.048, 17.349], [4.343, 2.58, 17.397], [0.835, 5.035, 23.512], [2.584, 7.436, 21.504], [4.336, 2.227, 23.464], [6.054, 4.019, 17.969], [7.834, 7.474, 23.456], [9.715, 4.662, 16.236], [6.078, 5.23, 19.541], [9.583, 4.711, 21.697], [4.332, 8.846, 21.987], [0.834, 3.597, 21.984], [9.583, 6.183, 23.085], [5.835, 6.816, 18.417], [6.052, 10.645, 19.201], [1.242, 7.681, 16.236], [4.331, 3.596, 21.988], [6.081, 2.188, 21.504], [9.579, 4.261, 9.901], [2.951, 3.988, 17.998], [7.802, 8.055, 17.774], [1.053, 2.612, 17.689], [4.327, 4.169, 15.876], [6.09, 1.474, 17.471], [0.877, 3.882, 19.879], [3.465, 8.749, 14.372], [6.262, 5.248, 15.92], [8.901, 8.731, 12.702], [2.93, 1.735, 16.396], [2.158, 2.678, 14.563], [9.648, 9.089, 15.037], [9.558, 0.914, 15.016], [8.347, 0.428, 12.993], [0.521, 5.651, 13.104]]}, "run_times": ["melt and quench of 2 cells with the learned potential PET-MAD, 64 runs (160 atoms): 2,418 to 5,605 s each on 4 vCPUs (AMD EPYC, Intel Xeon).", "r²SCAN relaxation, 128 runs (160 atoms): 101 to 1,026 s each on 16 vCPUs (AMD EPYC, Intel Xeon).", "HSE06 single point, 4 runs (160 atoms): 413 to 654 s each on 16 vCPUs (AMD EPYC)."]}